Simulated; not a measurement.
{"formula": "Pd8GaSe2", "space_group": "P-1", "property": "plasma frequency and Fermi velocity", "method": {"name": "r²SCAN", "program": "The DFT code and BoltzTraP2 26.3.1", "known_error": "In our tests on 28 metals, its plasma frequencies missed the measured ones by 13% in the median and were mostly too high, most of all in the magnets Fe and FeSn, at 1.7 and 2.6 times the measured."}, "notes": ["BoltzTraP2 interpolated the bands from 4898 irreducible k-points. The sums over the Fermi surface are at 300 K, without spin–orbit coupling. The plasma frequency is Drude's, unscreened. All electrons are taken to have one mean free path λ, which isn't calculated. Correlations that make electrons heavier are left out."], "values": {"plasma_frequency_eV": 3.3, "rms_fermi_velocity_1e5_m_per_s": 3.86, "resistivity_times_mean_free_path_1e-16_ohm_m2": 18.6, "lowest_plasma_frequency_eV": 2.83, "highest_plasma_frequency_eV": 3.61, "resistivity_times_mean_free_path_along_best_axis_1e-16_ohm_m2": 16.0, "resistivity_times_mean_free_path_along_worst_axis_1e-16_ohm_m2": 23.3}, "structure": {"cell": {"a": 4.186, "b": 6.385, "c": 7.426, "alpha": 113.06, "beta": 106.51, "gamma": 91.97}, "sites": [["Pd", "2i", 0.1121, 0.4523, 0.1768], ["Pd", "2i", 0.1804, 0.9673, 0.352], ["Pd", "2i", 0.3001, 0.7123, 0.6366], ["Pd", "2i", 0.4744, 0.1846, 0.9343], ["Ga", "1a", 0, 0, 0], ["Se", "2i", 0.2981, 0.3311, 0.6613]], "relaxed_in": "r²SCAN", "starting_structure": "a calculated one from the Alexandria database"}, "ground_state": {"method": "r²SCAN", "program": "dft", "energy_above_hull_meV_per_atom": 47, "magnetic_order": "none"}, "notes_on_the_results": {"notes": ["The plasma frequency is 3.61 eV at 5° from [1−10], 3.42 at 30° from [110] and 2.83 at 10° from c, with a root mean square of 3.30. On their own k-mesh, these sums have 0.44 states per eV and atom at the Fermi level.", "The resistivity times λ is 16.0 × 10⁻¹⁶ Ω m² at 19° from b, 17.8 at 13° from the normal to the bc plane and 23.3 at 10° from c, with a harmonic mean of 18.6."]}, "run_times": {"this_property": ["r²SCAN single point with band energies, 12 runs (11 atoms, 240 k-points): from 19 s (bands at 218 k-points) to 43 s (bands at 979 k-points) on 16 vCPUs (AMD EPYC), summing to 6.3 min.", "BoltzTraP2, band interpolation and Boltzmann transport, 3 runs (11 atoms, 5 bands): from 4 s (218 irreducible k-points) to 12 s (1,718 irreducible k-points) on 4 vCPUs (AMD EPYC), summing to 22 s.", "BoltzTraP2, band interpolation and Boltzmann transport (11 atoms, 5 bands, 4,898 irreducible k-points): 51 s on 32 vCPUs (AMD EPYC).", "Together these used 2.2 vCPU-hours."]}}